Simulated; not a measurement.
{"formula": "BaSiTe3", "space_group": "P-1", "property": "Seebeck coefficient against doping and temperature", "of": {"carriers": "holes"}, "method": {"name": "Boltzmann equation at a constant relaxation time, on r²SCAN's bands with spin–orbit coupling and without rVV10", "program": "The DFT code and BoltzTraP2 26.3.1", "known_error": "In our only tests with gaps over 1 eV in r²SCAN, on three oxides and TiCoSb, whose gaps reach 2.2 eV, it fell short of all 14 measured coefficients, typically by a third."}, "notes": ["BoltzTraP2 interpolated the bands from 594 k-points that symmetry leaves distinct, and misses further points near the edges by about 1 meV.", "Each mass is that of one parabolic band with as many holes and the same conductivity or Seebeck coefficient. Those are of the holes alone, and count the undoped crystal's own among them.", "The values without an axis are for grains of all orientations side by side. In so low a symmetry the axes are the conductivity's principal ones, which are found anew at each doping and temperature.", "While one sign of carrier conducts, the coefficient depends on how the relaxation time changes with energy, and not on its length. The second set of values has scattering in proportion to the density of states, which in doped crystals missed measurements by more, nearly always falling short, and sometimes had the wrong sign.", "The highest power factor is sought among the dopings of 10¹⁷ to 10²¹ per cm³ that give the coefficient the carriers' own sign, and leave the Fermi level within 0.5 eV of the gap.", "Doping only moves the Fermi level in the static crystal's bands, which is crude at 10²¹ per cm³. Phonon drag and polarons are left out, and whether the crystal can be so doped or so heated isn't calculated.", "The remaining notes are on the crystal's structure and ground state.", "Without spin–orbit coupling, a narrow gap in r²SCAN+rVV10 of a compound of Sb, Te, Hg or Tl can be too wide as well as too narrow.", "With spin–orbit coupling a gap in r²SCAN+rVV10 is usually too narrow, so it needn't be nearer the real one than the gap without."], "caution": "Some of these results are doubtful; see the notes after them.", "structure": {"cell": {"a": 5.687, "b": 7.865, "c": 8.111, "alpha": 79.79, "beta": 86.97, "gamma": 88.45}, "sites": [["Ba", "2i", 0.2344, 0.1646, 0.182], ["Si", "2i", 0.0003, 0.3271, 0.6556], ["Te", "2i", 0.2243, 0.608, 0.615], ["Te", "2i", 0.2399, 0.7026, 0.0779], ["Te", "2i", 0.2644, 0.0784, 0.6337]], "relaxed_in": "r²SCAN+rVV10", "starting_structure": "a calculated one from the Alexandria database"}, "values": {"net_doping_per_cm3": [1e+18, 1e+19, 1e+20, 1e+21], "seebeck_coefficient_microvolt_per_K": {"300 K": [507, 313, 153, 48], "600 K": [630, 433, 244, 82], "900 K": [581, 486, 292, 110]}, "seebeck_coefficient_with_scattering_by_density_of_states_microvolt_per_K": {"300 K": [415, 224, 67, 18], "600 K": [533, 336, 152, 33], "900 K": [532, 404, 213, 57]}, "seebeck_coefficient_by_axis_microvolt_per_K": {"best conducting": {"300 K": [503, 309, 148, 45], "600 K": [624, 427, 239, 76], "900 K": [597, 478, 284, 99]}, "second": {"300 K": [521, 327, 163, 45], "600 K": [638, 441, 251, 81], "900 K": [581, 490, 295, 110]}, "third": {"300 K": [507, 317, 176, 81], "600 K": [674, 478, 293, 142], "900 K": [444, 550, 360, 184]}}, "conductivity_over_relaxation_time_1e18_per_ohm_m_s": {"300 K": [0.044, 0.43, 3.8, 23], "600 K": [0.031, 0.31, 2.9, 20], "900 K": [0.026, 0.23, 2.2, 17]}, "conductivity_over_relaxation_time_by_axis_1e18_per_ohm_m_s": {"best conducting": {"300 K": [0.098, 0.96, 8.2, 48], "600 K": [0.067, 0.66, 6.2, 40], "900 K": [0.054, 0.48, 4.6, 33]}, "second": {"300 K": [0.027, 0.27, 2.6, 17], "600 K": [0.021, 0.21, 2.0, 14], "900 K": [0.019, 0.17, 1.6, 12]}, "third": {"300 K": [0.0058, 0.056, 0.49, 4.4], "600 K": [0.005, 0.05, 0.49, 4.7], "900 K": [0.0063, 0.049, 0.48, 4.8]}}, "undoped_seebeck_coefficient_microvolt_per_K": {"600 K": 95, "900 K": -30}, "undoped_seebeck_coefficient_with_scattering_by_density_of_states_microvolt_per_K": {"600 K": 383, "900 K": 81}, "undoped_seebeck_coefficient_by_axis_microvolt_per_K": {"best conducting": {"600 K": 233, "900 K": 65}, "second": {"600 K": 100, "900 K": -48}, "third": {"600 K": -589, "900 K": -392}}, "undoped_conductivity_over_relaxation_time_1e18_per_ohm_m_s": {"600 K": 0.0002, "900 K": 0.013}, "undoped_conductivity_over_relaxation_time_by_axis_1e18_per_ohm_m_s": {"best conducting": {"600 K": 0.00038, "900 K": 0.023}, "second": {"600 K": 0.00014, "900 K": 0.0091}, "third": {"600 K": 7.8e-05, "900 K": 0.0056}}, "undoped_carriers_of_each_sign_per_cm3": {"600 K": 3600000000000000.0, "900 K": 2.7e+17}, "fermi_level_below_the_valence_band_top_eV": {"300 K": [-0.08, -0.02, 0.06, 0.2], "600 K": [-0.24, -0.12, 0.0, 0.18], "900 K": [-0.43, -0.25, -0.07, 0.15]}, "conductivity_mass_in_electron_masses": {"300 K": [0.65, 0.66, 0.75, 1.2], "600 K": [0.91, 0.91, 0.97, 1.4], "900 K": [1.2, 1.2, 1.3, 1.7]}, "seebeck_mass_in_electron_masses": {"300 K": [1.1, 1.1, 1.4, 1.6], "600 K": [1.4, 1.4, 1.5, 1.4], "900 K": [1.5, 1.5, 1.5, 1.4]}, "highest_power_factor_over_relaxation_time_1e10_W_per_m_K2_s": {"300 K": 10, "600 K": 21, "900 K": 26}, "doping_at_that_power_factor_per_cm3": {"300 K": 3e+20, "600 K": 3e+20, "900 K": 4e+20}, "seebeck_coefficient_at_that_power_factor_microvolt_per_K": {"300 K": 102, "600 K": 164, "900 K": 181}, "gap_of_these_bands_eV": 1.1}, "ground_state": {"method": "r²SCAN+rVV10", "program": "dft", "energy_above_hull_meV_per_atom": 65, "magnetic_order": "none"}, "notes_on_the_results": {"notes": ["The undoped crystal's own electrons and holes change the coefficient by 10 μV/K or more up to 10¹⁸ per cm³ at 900 K, and the second set's often at heavier doping and lower temperature too. Those values hang on the gap, and on giving electrons and holes the same relaxation time. r²SCAN usually makes a gap too narrow. HSE06 gives these bands a gap of 1.43 eV.", "The bands have a gap of 1.10 eV, against a gap of 1.21 eV without spin–orbit coupling.", "Within 0.3 eV of their top, the valence bands have maxima at Γ (one valley) and at the zone-boundary point k = (0.5, 0, 0) (one valley, 0.11 eV lower). Here k is in the reciprocal axes of the conventional cell. Valleys with a barrier of under 15 meV between them count as one.", "The undoped values hang on the gap, and the coefficient above all on the assumption that electrons and holes have the same relaxation time. At 900 K the two sets disagree even in its sign, so the bands alone don't settle it. At 600 K they hold only for a perfect crystal, since a real one's defects can outnumber so few carriers. At 600 K the coefficient can be tens of μV/K off, since the sums count no state over 18 kT from the Fermi level. At 300 K the gap is too wide for the sums to give them."]}, "run_times": {"this_property": ["r²SCAN single point (10 atoms, 36 k-points): 12 s on 4 vCPUs (AMD EPYC).", "r²SCAN single point (10 atoms, 120 k-points): 10 s on 16 vCPUs (AMD EPYC).", "r²SCAN single point with band energies (10 atoms, 36 k-points, bands at 124 k-points): 10 s on 16 vCPUs (AMD EPYC).", "r²SCAN single point with band energies, 2 runs (10 atoms, 36 k-points): 14 s (bands at 15 k-points) and 23 s (bands at 30 k-points) on 4 vCPUs (AMD EPYC).", "r²SCAN+SOC single point with band energies, 3 runs (10 atoms, 36 k-points): from 29 s (bands at 61 k-points) to 1.7 min (bands at 291 k-points) on 16 vCPUs (AMD EPYC), summing to 3.7 min.", "BoltzTraP2, band interpolation and Boltzmann transport (10 atoms, 10 bands, 594 irreducible k-points): 6 s on 4 vCPUs (Intel Xeon).", "BoltzTraP2, band interpolation and search for valleys (10 atoms, 10 bands, 594 irreducible k-points): 4 s on 4 vCPUs (Intel Xeon).", "Together these used 68 vCPU-minutes."]}}